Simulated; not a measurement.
{"formula": "KPuF6", "space_group": "P-31c", "property": "Bader charges", "method": {"name": "r²SCAN+U (U = 1 eV on Pu), with Bader's analysis of the density", "program": "our DFT code", "known_error": "In our tests on over 100 crystals, our DFT code's and VASP's mean charges of an element differed by 0.01 e in the median, and by about 0.3 e at most, in perchlorates, where our DFT code's match a calculation with all the electrons."}, "notes": ["A Bader charge is not an oxidation state: in a salt it's usually smaller, and in an alloy it also counts how the atoms share the space.", "Our own script averages the atoms' charges, and gives any maximum of the density on a bond between two like atoms of a non-metal or metalloid to those atoms.", "The values leave out spin–orbit coupling.", "The remaining notes are on the crystal's structure and ground state.", "r²SCAN+U can choose the wrong magnetic order, or give one to a crystal that really has none."], "caution": "The crystal's structure or ground state is in some doubt; see the notes after the results.", "values": {"mean_charges_e": {"K": 0.93, "Pu": 2.98, "F": -0.65}, "mean_basin_volumes_Å3": {"K": 20.0, "Pu": 14.7, "F": 17.9}}, "structure": {"cell": {"a": 5.451, "c": 12.248}, "sites": [["K", "2c", "1/3", "2/3", 0.25], ["Pu", "2b", 0, 0, 0], ["F", "12i", 0.0005, 0.3046, 0.1003]], "relaxed_in": "r²SCAN+U (U = 1 eV on Pu)", "starting_structure": "a calculated one from the Alexandria database"}, "ground_state": {"method": "r²SCAN+U", "program": "our DFT code", "energy_above_hull_meV_per_atom": 0, "magnetic_order": "ferromagnetic", "kind_of_order_is_decided_in_this_method": false}, "notes_on_the_results": {"notes": ["The basins leave out 10% of the cell, where the density is under 0.001 electrons per bohr³.", "The remaining notes are on the crystal's structure and ground state.", "The ground state's moments on plutonium are the spins alone, without the orbital moments that spin–orbit coupling brings. The real moments on plutonium, and their order, may be quite different, or they may vanish.", "The magnetic order is undecided, since the lowest states are too close to rank with confidence."]}, "run_times": {"this_property": ["Our DFT code, r²SCAN+U single point with Bader charges (16 atoms, 150 k-points, spin-polarised): 22 s on 16 vCPUs (AMD EPYC)."]}}